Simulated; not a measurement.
{"formula": "K5CuAs2", "space_group": "P6_3/mmc", "property": "Bader charges", "method": {"name": "r²SCAN+rVV10, with Bader's analysis of the density", "program": "our DFT code", "known_error": "In our tests on over 100 crystals, our DFT code's and VASP's mean charges of an element differed by 0.01 e in the median, and by about 0.3 e at most, in perchlorates, where our DFT code's match a calculation with all the electrons."}, "notes": ["A Bader charge is not an oxidation state: in a salt it's usually smaller, and in an alloy it also counts how the atoms share the space.", "Our own script averages the atoms' charges, and gives any maximum of the density on a bond between two like atoms of a non-metal or metalloid to those atoms."], "caution": "The crystal's structure or ground state is in some doubt; see the notes after the results.", "structure": {"cell": {"a": 5.686, "c": 18.625}, "sites": [["K", "2c", "1/3", "2/3", 0.25], ["K", "4e", 0, 0, 0.1472], ["K", "4f", "1/3", "2/3", 0.05], ["Cu", "2d", "1/3", "2/3", 0.75], ["As", "4f", "1/3", "2/3", 0.6266]], "relaxed_in": "r²SCAN+rVV10", "starting_structure": "a calculated one from the Materials Project"}, "values": {"mean_charges_e": {"K": 0.72, "Cu": -0.31, "As": -1.64}, "mean_basin_volumes_Å3": {"K": 25.3, "Cu": 27.4, "As": 52.9}}, "ground_state": {"method": "r²SCAN+rVV10", "program": "our DFT code", "energy_above_hull_meV_per_atom": 0, "magnetic_order": "none"}, "notes_on_the_results": {"notes": ["The remaining notes are on the crystal's structure and ground state.", "At its size, the gap in r²SCAN+rVV10 is typically 20 to 40% too narrow, by our tests, and can be under half the real one."]}, "run_times": {"this_property": ["Our DFT code, r²SCAN+rVV10 single point with Bader charges (16 atoms, 98 k-points): 37 s on 4 vCPUs (AMD EPYC)."]}}